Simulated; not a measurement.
{"material": "amorphous SiO₂/largely crystalline HfO₂ with an oxide layer of 75% Ga and 25% Be", "family": "dipole layers between amorphous silica and largely crystalline hafnia", "design": {"dopant": "Be", "codopant": "Ga", "share": 75}, "added_cations_1e14_per_cm2": {"Be": 1.81, "Ga": 5.44}, "method": "Learned potentials made this structure. NEP89 quenched the two films, and PET-MAD relaxed them, and then, with every mass set to 25 u, melted the middle of the stack at 5000 K, held it at 3200 K for 4.5 ps, cooled it to 1400 K in 9 ps and then to 100 K, and relaxed it. r²SCAN at 500 eV (PAW, Γ point, dipole correction) then relaxed it for up to 12 steps, towards 0.12 eV/Å. Atoms tagged 0 stayed where the potentials put them, and those tagged 2 moved as one body. The undoped stacks' and crystalline oxides' values were calculated beforehand in the DFT code, with the same PAW files. A threshold shift is the vacuum step of a blank, which is the same stack with a layer of HfO₂, less this stack's.", "check_against_measurements": "This method missed its check: for six elements, differences between mean shifts were 0.32 V off, where 0.25 was allowed and predicting no change gives 0.44. That supports a large change's direction, and not its size. The other quantities are unchecked. No measured shift was compared for Be. No measured shift was compared for Ga.", "limits": "There is no silicon channel, gate metal or fixed charge, and the layer was put at the interface by hand. The potentials have no explicit long-range electrostatics. PET-MAD's energies favour large dipoles more than r²SCAN's do, so it probably exaggerates differences between layers. The slab's free faces can set its gap. The melt's height is fixed by an assumed volume for each oxide, which the added thickness mostly repeats.", "note": "This is one small glass. Its step scatters from glass to glass by 0.6 to 1.2 V, depending on the layer, so only the mean of many is a prediction. A state's shares are as the DFT code divides it among the atoms, and another division would give other shares.", "zero_of_the_shifts": "The blank only adds HfO₂ to HfO₂, which should shift nothing, yet its vacuum step lies 0.26 ± 0.05 V from that of the stack with no layer, for an unknown cause. So the zero of these shifts is unsure by about that much, and those from the blank were mostly more negative than the measured ones.", "threshold_shift_of_all_cells_V": {"mean": 0.163, "standard_error": 0.08, "cells": 128, "mean_from_the_stack_with_no_layer": 0.428}, "r2SCAN": {"vacuum_step_hafnia_less_silica_eV": -0.531, "slab_gap_eV": 3.818, "highest_filled_state_shares": {"O": 0.95, "Si": 0.0, "Hf": 0.05, "Ga": 0.0, "Be": 0.0}, "lowest_empty_state_shares": {"O": 0.59, "Si": 0.15, "Hf": 0.07, "Ga": 0.18, "Be": 0.01}, "threshold_shift_V": -0.764, "largest_force_left_eV_per_angstrom": 0.089, "dopants": {"Be": {"effective_coordination_number": 3.43, "oxygen_bond_angstrom": 1.591, "share_of_its_oxygens_on_Si": 0.29, "share_of_its_oxygens_on_Hf": 0.57}, "Ga": {"effective_coordination_number": 3.74, "oxygen_bond_angstrom": 1.829, "share_of_its_oxygens_on_Si": 0.65, "share_of_its_oxygens_on_Hf": 0.4}}, "Si_O_Si_bridges": 38, "oxygens_on_one_Si": 19, "O_O_bonds": 0}, "structure_from_the_learned_potentials": {"cell_angstrom": [10.5, 10.5, 28.0], "elements": "O O Si O O O O Si O O O Si O O O Si O Si Si O O O O O O O Si O Si Si O O O Si O O Si O Si O Si O O O O Si O O Si O Si O O O O Si O O Si O O Si Si O O Si Si O Si Si O O O O Hf O O O O O O O O O Hf Hf O Hf Hf O O Hf O Hf O O O Hf O Hf Hf O O O O O O Hf Hf O O O Hf Hf O O Hf O Hf O O Hf O O O Hf O O O O Hf Hf O Hf O O O Hf O O O O Hf Hf Ga Ga Be O O Ga Be O Ga O O O O O O Ga Ga O O", "tags": "1000100110000110010010110010011010101111100110011111001110000100111100112212111222122212111221121121212122212211121212112222122111122211211121211111111111111111111", "positions_angstrom": [[6.493, 8.949, 9.705], [10.329, 9.98, 5.282], [3.38, 1.358, 5.985], [6.757, 5.049, 8.179], [0.894, 9.375, 9.668], [6.169, 8.656, 5.482], [4.841, 9.188, 7.664], [3.815, 8.817, 11.768], [2.94, 2.5, 12.718], [3.032, 5.545, 5.057], [8.821, 7.913, 5.358], [7.364, 7.682, 6.025], [7.902, 3.769, 6.21], [8.51, 7.163, 9.996], [3.272, 1.896, 10.207], [0.332, 0.782, 6.1], [10.494, 8.426, 7.39], [4.25, 2.039, 8.946], [10.331, 9.633, 8.479], [9.469, 2.91, 8.206], [9.172, 4.652, 10.421], [4.723, 3.605, 8.806], [5.199, 5.633, 10.353], [5.433, 0.872, 9.056], [10.488, 4.592, 6.502], [1.016, 7.548, 5.091], [10.131, 3.687, 9.498], [3.54, 8.05, 5.719], [9.413, 3.357, 6.645], [5.608, 5.947, 11.89], [7.273, 2.767, 13.055], [0.295, 0.471, 7.704], [0.298, 2.465, 10.239], [10.304, 8.426, 5.76], [7.31, 9.303, 12.335], [1.853, 0.997, 5.665], [1.105, 9.506, 11.274], [5.12, 7.688, 12.222], [0.623, 8.124, 16.068], [4.552, 6.489, 15.539], [6.955, 2.224, 11.545], [9.912, 2.078, 5.778], [6.963, 6.157, 5.722], [7.213, 5.946, 11.855], [0.801, 4.714, 8.969], [3.625, 4.202, 5.823], [1.872, 6.428, 7.222], [4.952, 5.106, 13.049], [7.826, 8.294, 9.099], [4.124, 9.401, 10.293], [5.919, 4.438, 9.459], [2.035, 7.834, 15.287], [3.558, 1.579, 7.592], [3.666, 2.724, 5.133], [2.599, 1.162, 15.336], [5.219, 9.766, 9.127], [1.75, 0.415, 11.722], [4.324, 0.111, 5.518], [2.386, 6.914, 5.739], [5.187, 4.408, 6.19], [7.48, 7.823, 7.625], [8.698, 6.023, 11.157], [4.714, 9.126, 6.063], [2.556, 3.998, 7.046], [2.261, 8.367, 11.735], [6.792, 2.339, 14.558], [6.414, 8.438, 13.279], [5.67, 1.301, 11.69], [6.7, 4.818, 6.568], [1.29, 4.928, 7.458], [9.662, 6.444, 12.368], [8.845, 9.599, 9.165], [6.392, 5.728, 22.879], [1.142, 8.482, 21.118], [2.031, 2.863, 14.474], [1.134, 5.754, 20.927], [9.864, 8.12, 15.065], [9.251, 1.002, 17.515], [6.415, 4.834, 19.313], [4.646, 8.484, 21.106], [4.645, 0.508, 20.922], [6.392, 0.478, 22.874], [7.226, 6.123, 16.615], [2.89, 5.729, 22.873], [9.895, 9.602, 21.416], [8.14, 1.764, 22.511], [2.89, 6.637, 18.015], [8.141, 7.013, 22.508], [10.098, 2.832, 17.35], [8.53, 4.053, 17.085], [6.556, 3.836, 15.264], [4.642, 1.766, 22.505], [4.641, 3.232, 21.116], [1.052, 0.048, 18.563], [5.572, 7.551, 18.141], [9.892, 8.166, 22.943], [9.984, 9.661, 19.363], [4.625, 10.3, 18.597], [6.39, 8.169, 22.93], [2.478, 6.016, 15.943], [4.642, 7.018, 22.5], [4.656, 4.523, 17.464], [6.39, 2.919, 22.94], [4.321, 1.615, 18.054], [1.138, 3.229, 21.115], [9.889, 5.724, 22.879], [8.148, 8.478, 21.118], [4.67, 5.921, 18.812], [9.887, 4.348, 21.408], [9.889, 2.917, 22.936], [6.439, 9.817, 19.302], [9.964, 4.56, 19.13], [8.105, 5.478, 18.533], [2.888, 4.35, 21.408], [8.614, 7.368, 18.584], [2.895, 8.168, 22.93], [8.212, 9.24, 18.584], [9.895, 0.476, 22.888], [4.2, 0.068, 14.97], [1.501, 4.388, 17.196], [2.889, 2.918, 22.936], [2.895, 9.601, 21.405], [8.148, 0.503, 20.93], [4.643, 5.753, 20.923], [4.63, 9.651, 16.704], [1.14, 1.765, 22.508], [2.896, 0.477, 22.872], [5.599, 9.053, 14.508], [8.232, 1.354, 11.051], [2.802, 9.746, 19.205], [3.235, 3.209, 17.662], [6.392, 4.35, 21.41], [8.138, 3.225, 21.116], [1.139, 7.015, 22.507], [0.558, 6.77, 17.05], [5.342, 1.582, 14.601], [8.139, 5.753, 20.927], [1.221, 5.691, 18.725], [0.469, 3.021, 13.004], [1.362, 1.969, 18.143], [1.137, 0.506, 20.927], [1.388, 5.022, 14.527], [6.398, 9.601, 21.405], [6.116, 7.785, 16.241], [1.383, 2.231, 11.586], [8.632, 10.204, 11.51], [7.784, 4.799, 15.872], [3.978, 10.04, 12.843], [2.864, 4.424, 19.327], [3.898, 1.213, 11.814], [8.259, 0.461, 16.38], [3.486, 3.895, 15.451], [5.044, 4.811, 14.89], [0.765, 9.477, 16.939], [6.718, 3.465, 10.485], [7.193, 7.318, 14.144], [8.821, 5.17, 14.672], [7.609, 9.476, 16.695], [10.144, 9.378, 11.952], [9.03, 6.909, 14.037], [10.225, 4.212, 14.168], [0.137, 2.821, 15.476], [7.853, 1.439, 15.31]]}, "structure_after_r2SCAN": {"cell_angstrom": [10.5, 10.5, 28.0], "elements": "O O Si O O O O Si O O O Si O O O Si O Si Si O O O O O O O Si O Si Si O O O Si O O Si O Si O Si O O O O Si O O Si O Si O O O O Si O O Si O O Si Si O O Si Si O Si Si O O O O Hf O O O O O O O O O Hf Hf O Hf Hf O O Hf O Hf O O O Hf O Hf Hf O O O O O O Hf Hf O O O Hf Hf O O Hf O Hf O O Hf O O O Hf O O O O Hf Hf O Hf O O O Hf O O O O Hf Hf Ga Ga Be O O Ga Be O Ga O O O O O O Ga Ga O O", "tags": "1000100110000110010010110010011010101111100110011111001110000100111100112212111222122212111221121121212122212211121212112222122111122211211121211111111111111111111", "positions_angstrom": [[6.5, 8.931, 9.694], [10.329, 9.98, 5.282], [3.38, 1.358, 5.985], [6.757, 5.049, 8.179], [0.886, 9.355, 9.67], [6.169, 8.656, 5.482], [4.841, 9.188, 7.664], [3.832, 8.867, 11.786], [2.975, 2.43, 12.784], [3.032, 5.545, 5.057], [8.821, 7.913, 5.358], [7.364, 7.682, 6.025], [7.902, 3.769, 6.21], [8.601, 7.186, 9.934], [3.315, 1.887, 10.221], [0.332, 0.782, 6.1], [10.494, 8.426, 7.39], [4.269, 2.032, 8.942], [10.331, 9.633, 8.479], [9.469, 2.91, 8.206], [9.199, 4.666, 10.413], [4.723, 3.605, 8.806], [5.217, 5.671, 10.331], [5.459, 0.871, 9.036], [10.488, 4.592, 6.502], [1.016, 7.548, 5.091], [10.15, 3.682, 9.504], [3.54, 8.05, 5.719], [9.413, 3.357, 6.645], [5.67, 6.026, 11.847], [7.373, 2.87, 12.976], [0.295, 0.471, 7.704], [0.347, 2.486, 10.259], [10.304, 8.426, 5.76], [7.3, 9.4, 12.27], [1.853, 0.997, 5.665], [1.101, 9.494, 11.28], [5.157, 7.745, 12.218], [0.82, 8.159, 16.048], [4.764, 6.588, 15.499], [7.024, 2.276, 11.501], [9.912, 2.078, 5.778], [6.963, 6.157, 5.722], [7.268, 6.053, 11.778], [0.812, 4.71, 8.964], [3.625, 4.202, 5.823], [1.872, 6.428, 7.222], [5.086, 5.166, 13.023], [7.846, 8.307, 9.088], [4.144, 9.432, 10.301], [5.912, 4.458, 9.451], [2.209, 7.886, 15.214], [3.558, 1.579, 7.592], [3.666, 2.724, 5.133], [2.957, 1.552, 15.669], [5.234, 9.766, 9.126], [1.71, 0.408, 11.724], [4.324, 0.111, 5.518], [2.386, 6.914, 5.739], [5.187, 4.408, 6.19], [7.48, 7.823, 7.625], [8.769, 6.065, 11.121], [4.714, 9.126, 6.063], [2.556, 3.998, 7.046], [2.287, 8.389, 11.741], [6.958, 2.425, 14.489], [6.48, 8.515, 13.263], [5.747, 1.349, 11.679], [6.7, 4.818, 6.568], [1.29, 4.928, 7.458], [9.736, 6.498, 12.319], [8.836, 9.634, 9.136], [6.744, 5.719, 22.806], [1.493, 8.473, 21.045], [2.146, 3.031, 14.507], [1.485, 5.746, 20.854], [10.036, 8.145, 15.069], [9.231, 1.002, 17.471], [6.755, 4.907, 19.22], [4.997, 8.475, 21.033], [4.996, 0.5, 20.848], [6.744, 0.469, 22.801], [7.387, 6.193, 16.604], [3.241, 5.721, 22.8], [10.246, 9.593, 21.343], [8.492, 1.756, 22.438], [3.171, 6.575, 17.882], [8.492, 7.005, 22.435], [10.211, 2.8, 17.361], [8.759, 4.152, 17.055], [6.755, 3.899, 15.229], [4.993, 1.758, 22.432], [4.992, 3.224, 21.043], [1.446, 0.042, 18.559], [5.651, 7.621, 18.094], [10.243, 8.158, 22.87], [10.354, 9.699, 19.29], [4.942, 10.282, 18.603], [6.741, 8.16, 22.857], [2.695, 6.074, 15.877], [4.993, 7.01, 22.427], [4.945, 4.404, 17.355], [6.741, 2.91, 22.867], [4.481, 1.603, 18.19], [1.489, 3.221, 21.042], [10.24, 5.716, 22.806], [8.499, 8.47, 21.045], [4.96, 5.827, 18.702], [10.238, 4.34, 21.335], [10.24, 2.908, 22.863], [6.788, 9.849, 19.229], [10.249, 4.582, 19.068], [8.429, 5.634, 18.492], [3.24, 4.341, 21.335], [8.784, 7.569, 18.432], [3.247, 8.16, 22.856], [8.558, 9.5, 18.427], [10.247, 0.468, 22.814], [4.322, 0.193, 14.981], [1.77, 4.368, 17.104], [3.241, 2.909, 22.862], [3.246, 9.592, 21.331], [8.499, 0.494, 20.857], [4.994, 5.745, 20.85], [4.823, 9.802, 16.662], [1.492, 1.756, 22.434], [3.248, 0.468, 22.799], [5.659, 9.132, 14.479], [8.288, 1.398, 10.991], [3.142, 9.661, 19.169], [3.474, 3.128, 17.481], [6.743, 4.341, 21.337], [8.49, 3.217, 21.043], [1.49, 7.007, 22.434], [0.808, 6.809, 17.039], [5.526, 1.64, 14.572], [8.491, 5.744, 20.853], [1.542, 5.63, 18.656], [0.543, 3.074, 13.028], [1.454, 1.971, 18.14], [1.489, 0.498, 20.853], [1.466, 5.072, 14.506], [6.75, 9.593, 21.332], [6.301, 7.887, 16.248], [1.382, 2.212, 11.647], [8.666, 10.251, 11.482], [7.951, 4.878, 15.88], [3.992, 10.104, 12.848], [3.195, 4.407, 19.232], [3.986, 1.26, 11.816], [8.334, 0.514, 16.244], [3.666, 4.106, 15.295], [5.278, 4.926, 14.863], [1.002, 9.538, 16.885], [6.75, 3.503, 10.447], [7.331, 7.43, 14.097], [8.934, 5.264, 14.651], [7.732, 9.554, 16.563], [10.129, 9.353, 11.943], [9.163, 6.992, 14.001], [10.3, 4.248, 14.199], [0.259, 2.848, 15.495], [8.062, 1.512, 15.157]]}, "run_times": ["melt and quench of 2 cells with the learned potential PET-MAD, 64 runs (163 atoms): 2,956 to 6,486 s each on 4 vCPUs (AMD EPYC).", "r²SCAN relaxation, 128 runs (163 atoms): 114 to 1,093 s each on 16 vCPUs (AMD EPYC, Intel Xeon).", "HSE06 single point, 4 runs (163 atoms): 380 to 1,127 s each on 16 vCPUs (AMD EPYC, Intel Xeon)."]}